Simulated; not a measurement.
{"formula": "FeCl2", "space_group": "R-3m", "property": "relaxed structure and ground state", "method": {"name": "AM05", "program": "VASP 6.6.1", "in_general": "The crystal is relaxed with density functional theory in VASP, a plane-wave PAW code, using AM05, a GGA functional, with spin. DFT starts from a learned potential's guess (PET-MAD or PET-OMat) where that lies near the starting structure, and from the starting structure too where the guess goes far. A few collinear magnetic orders are tried wherever a moment survives, and the relaxation keeps the starting symmetry unless such an order lowers it. All this is at 0 K, for perfectly ordered crystals, without zero-point energy, spin–orbit coupling, a Hubbard U or long-range dispersion forces. VASP gives the energies, forces and stresses, and our own optimiser moves the atoms and the cell, with the stress corrected for the finite cutoff.", "caveats": ["The ground state's runs didn't search the filling of the open d or f shell, so a state of lower energy, perhaps with a gap, may have been missed."]}, "caution": "Some of these results are doubtful; see the notes after them.", "values": {"volume_Å3_per_atom": 30.73, "density_g_per_cm3": 2.28, "band_gap_eV": 0.0, "magnetic_order": "ferromagnetic", "net_spin_moment_μB_per_formula_unit": 4.0, "largest_atomic_spin_moment_μB": 3.45}, "structure": {"cell": {"a": 3.447, "c": 26.885}, "sites": [["Fe", "3a", 0, 0, 0], ["Cl", "6c", 0, 0, 0.2814]], "relaxed_in": "AM05", "starting_structure": "a calculated one from the Materials Project", "before_relaxation": {"space_group": "R-3m", "cell": {"a": 3.526, "c": 18.275}, "sites": [["Fe", "3a", 0, 0, 0], ["Cl", "6c", 0, 0, 0.2579]]}}, "notes_on_the_results": {"notes": ["Relaxed FeCl₂: space group R-3m, 3 atoms in the primitive cell, 30.73 Å³ per atom, 2.28 g/cm³", "Neighbours: Fe has 6 Cl at 2.43 Å [FeCl₆ octahedron]. Cl has 3 Fe at 2.43 Å. The shortest Fe–Fe distance is 3.45 Å.", "The strongest bonds, judged by their lengths, form layers, and the shortest contact between those is Cl–Cl at 6.48 Å.", "DFT ends in this structure from a learned potential's guess, which lay near the starting structure.", "Elemental Cl couldn't be calculated in AM05, so there is no formation energy.", "Magnetism: undecided, since the lowest states are too close to rank with confidence. One has opposed spins and no net moment, and the results here are for another, which is ferromagnetic, with a net moment of 4.00 μB per formula unit (μ₀M = 0.506 T). The moments within atomic spheres, whose radii are about 0.4 of each atom's shortest bond and so grow with it, are Fe 3.45, Cl 0.17 μB.", "No state is clearly lower than this one, of those found from 13 collinear starts (one more did not converge). On the structure relaxed from parallel spins, rougher runs with fewer k-points give the states these energies in meV per Fe, by the share of Fe–Fe pairs that are opposed: none at 3.45 Å and all at 9.19 Å, −0.4; none at 3.45 Å and half at 9.19 Å, −0.3; parallel, 0; 1/3 at 3.45 Å and 1/6 at 9.19 Å, +56. With each relaxed and with the full k-points, the best other state lies 0.1 meV per Fe lower. That is within these runs' error, and here parallel spins are shown. The list leaves out further states, from +143 up.", "The Fe ions lie on a symmetry axis with their d level partly filled. Uniform strains that split it led to no clearly lower state, but no run started from a Jahn–Teller distortion that alternates from ion to ion. So AM05 could have missed a gap that needs such a distortion, or an order of the orbitals or charges.", "Band gap (AM05): none, so it is a metal. The density of states at the Fermi level, averaged over about 0.1 eV, is 0.67 per eV per atom. Its spin polarisation is 100%, in favour of the minority spin. It is a half-metal: the majority spin has a gap of 4.37 eV, with the Fermi level 0.96 eV above the gap's lower edge."], "on_the_method": {"caveats": ["Its layers, chains or molecules are all but unbound in this functional, so its volume probably depends on where the relaxation stopped."]}}, "run_times": {"this_calculation": ["VASP, AM05 single point, 20 runs: from 14 s (3 atoms, 81 k-points, spin-polarised, light settings) to 56 min (12 atoms, 144 k-points, spin-polarised) on 16 vCPUs, summing to 3.0 h.", "The learned potential PET-OMat, finite-difference Hessian to precondition DFT's relaxation, 9 runs: from 7 s to 14 s (both of those: 3 atoms) on 4 vCPUs, summing to 86 s.", "VASP, AM05 relaxation, 8 runs: from 5.9 min (3 atoms, 338 k-points, spin-polarised, 10 steps) to 2.5 h (6 atoms, 625 k-points, spin-polarised, 4 steps) on 16 vCPUs, summing to 6.3 h.", "VASP, AM05 single point, with its SCF unconverged, 6 runs (spin-polarised, light settings): from 8.0 min (3 atoms, 100 k-points) to 31 min (12 atoms, 48 k-points) on 16 vCPUs, summing to 1.8 h.", "VASP, check of an input that wasn't run, unfinished, 3 runs: 1 to 2 s each on 16 vCPUs, summing to 5 s.", "VASP, AM05 relaxation, unfinished (12 atoms, 81 k-points, spin-polarised): 6.0 h on 16 vCPUs (AMD EPYC).", "VASP, AM05 single point with band energies (3 atoms, 1,250 k-points, bands at 152 k-points, spin-polarised): 19 min on 16 vCPUs (Intel Xeon).", "Together these used 277 vCPU-hours."]}}